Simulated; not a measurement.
{"property": "binding of a point defect to a dislocation", "host": "SiC", "host_structure": "zinc-blende", "dislocation": "90° Shockley partial", "burgers_vector": "1/6⟨112⟩, 1.78 Å long", "line": "⟨110⟩", "glide_plane": "{111}", "core": "Si core", "form": "glide set, with the double-period reconstruction", "defect": "interstitial Na", "series": ["Interstitials at the 90° Shockley partial (Si core; double period) in 3C-SiC, by defect", "Interstitial Na at the dislocations of 3C-SiC, by dislocation"], "definition": "The defect's energy in the perfect crystal less that at its best place found at the core, each over the same cell without it, so that a positive value means attraction. The defect is defined by the atoms added and removed, and may take any shape. The main value has the Fermi level at the middle of each method's own gap, and on each side the charge that HSE06 makes stable there, among those found. The cores' own bands keep their filling.", "cell": "A periodic cell of 576 atoms, 12.3 Å long along the line, has two straight dislocations of opposite sign, joined by a ribbon of intrinsic stacking fault. Each lies 15 Å from the nearest other, and the cell was strained to cancel its mean stress, except along the line. The two cores are chemically unlike. One dislocation takes the defect.", "method": "Plane-wave PAW DFT in our DFT code, at 0 K, with no vibrations or spin–orbit coupling. Every run has a cutoff of 330 eV (the middle of its fade, and below the program's default for many elements) and Gaussian smearing of 0.01 eV. r²SCAN relaxed the structures, at its own lattice. The values in HSE06 and a dielectric-dependent r²SCAN hybrid (15.3% exact exchange, which is 1/ε∞ in r²SCAN) are single points on those. Each supercell's energy follows our DFT code's search for lower electronic states, magnetic ones included. The reference is a perfect supercell of 576 atoms with the same length along the line. Forces are under 0.02 eV/Å, at the k-point (¼, ¼, ¼). Charged cells have Kumagai and Oba's correction, with r²SCAN's static permittivity (a mean of 9.8), and the two cells are aligned by the potential at the atoms farthest from the cores. A charge counts only where our own test finds its carriers bound to the defect, and not spread through the cell or along a core. A carrier that only a hybrid's own relaxation would trap is missed.", "search": "At the core the learned potential PET-MAD made 96 relaxations, from unlike hollows and other places and from random leaps. At each charge of the main search another learned potential relaxed 76 starts. In 160 more in all, the interstitial had changed places with a near atom. DFT relaxed 15 structures: the lowest of those, and at other charges its own lowest and some with a bond opened. The perfect crystal was searched likewise, with 6 in DFT.", "known_errors": "This kind of calculation missed its small check against measurements. In Si, r²SCAN binds neutral O 44% and neutral B 90% more strongly than measured, and neutral Au 53% more weakly, though measurements average over sites. A weaker check of sites, mostly against images of nitride alloys, passed with 9 of 10: in eight cases in GaN, AlN and diamond (four from one experiment) r²SCAN puts the solute on the observed side of the core, as its size alone would, and in GaN it picks the dislocation that gathers more Al, but not the one that gathers more Mg. Binding energies in other hosts, and the charge levels, are unchecked. In 15 repeats, a cell with 1.8 times the atoms changed r²SCAN's binding by 0.025 eV (3%) on average, and by up to 0.08 eV (20%) for a charged dopant in GaAs. In 5, a longer line changed it by 0.016 eV (1%) on average. In 29 random cases, two searches from different seeds, one twice as wide and neither with exchanges of atoms, gave main values within 0.05 eV in 25. For a vacancy and an interstitial in SiC they differed by 0.6 and 0.7 eV (19 and 66%). In 6 cases the energy at some charge differed by over 0.1 eV, so the other charges and the levels are less sure. On 67 bindings in 14 semiconductors, r²SCAN in VASP differed by 0.024 eV (2%) on average, and at most by 0.18 eV (43%), for Cu in InP. That leaves out five in which VASP ended in another spin state, and those in which it gave no value. In 58 tests of r²SCAN, PBEsol and RPBE on small cells, these settings gave forces within 0.5% of those at 600 eV with the default cores.", "charge": {"at_the_core": 1, "in_the_perfect_crystal": 1}, "binding_energy_eV": {"r²SCAN": 3.21, "HSE06": 3.17, "dielectric-dependent r²SCAN hybrid": 3.23}, "agreement": "All find attraction. They span 0.06 eV, or 2% of their mean size.", "by_charge": {"+3": {"r²SCAN at the core": "4 C + 6 Si at 2.17–2.62 Å, 0.0 μB, but not stable while the clean core is neutral, so the core itself may hold these carriers", "r²SCAN in the perfect crystal": "leaves holes in a band"}, "+2": {"r²SCAN at the core": "4 C + 6 Si at 2.17–2.62 Å, 1.0 μB, but not stable while the clean core is neutral, so the core itself may hold these carriers", "r²SCAN in the perfect crystal": "not calculated"}, "+1": {"r²SCAN at the core": "4 C + 6 Si at 2.17–2.62 Å, 0.0 μB", "r²SCAN in the perfect crystal": "4 C + 6 Si at 1.99–2.33 Å, 0.0 μB", "binding_eV": {"r²SCAN": 3.21, "HSE06": 3.17}}, "0": {"r²SCAN at the core": "leaves electrons in a band", "r²SCAN in the perfect crystal": "leaves electrons in a band"}, "−1": {"r²SCAN at the core": "leaves electrons in a band", "r²SCAN in the perfect crystal": "leaves electrons in a band"}}, "charge_levels": {"about": "Transitions between the charges that count, in eV above the perfect crystal's valence edge, so with no shallow, hydrogen-like ones. HSE06 has only the charges that r²SCAN makes stable in or near its gap, at the core or in the crystal. The core's are given only within the window in which the clean core stays neutral, as judged by the clean array's bands and by opening a bond to trap two carriers.", "r²SCAN": {"crystal's_gap": 1.72, "in_the_perfect_crystal": "none found", "window": [0.52, 1.72], "at_the_core": "none found", "binding_eV_with_the_Fermi_level_at_the_window's_ends": [3.21, 3.21]}, "HSE06": {"crystal's_gap": 2.23, "in_the_perfect_crystal": "none found", "window": [0.64, 2.23], "at_the_core": "none found", "binding_eV_with_the_Fermi_level_at_the_window's_ends": [3.17, 3.17]}}, "by_place": {"about": "r²SCAN's binding at each unlike place that it relaxed, with the charge +1 there and in the perfect crystal.", "columns": ["x from the core's middle (Å)", "y", "the clean site's volume (% over the crystal's)", "nearest atoms", "binding (eV)"], "rows": [[-1.4, -0.6, 5.3, "4 C + 6 Si at 2.17–2.62 Å", 3.21], [0.9, -0.4, 8.0, "4 C + 5 Si at 2.12–2.59 Å", 2.86], [1.2, -0.9, 7.0, "5 Si + 5 C at 2.18–2.67 Å", 2.39]]}, "structures_in_r²SCAN": {"about": "Of the main states. Atoms are given in Å from the guest, with z along the line, and at the core y normal to {111}. The crystal's nearest neighbours are 1.89 Å apart. An interstitial's clean site is the six nearest atoms of the clean cell. A Löwdin charge depends on its basis, and suits only a comparison of the two places.", "clean_core": {"period_ang": 6.16, "in_6.16_ang_of_line": {"rings_of_3_4_5_or_7_atoms": {"5": 4, "7": 8}, "atoms_without_their_four_usual_neighbours": {"Si bonded to 3 C and 1 Si": 4}}, "shortest_and_longest_bonds_ang": {"Si–C": [1.84, 2.04], "Si–Si": [2.34, 2.34]}, "least_and_greatest_bond_angle_deg": [94, 134]}, "at_the_core": {"ang_from_the_core's_middle": 1.6, "side": "away from the extra half-plane (stretched)", "clean_site's_Voronoi_volume_percent_over_the_crystal's": 5.3, "electron's_potential_energy_at_the_clean_site_over_the_far_atoms'_eV": -0.16, "nearest_atoms": "4 C + 6 Si at 2.17–2.62 Å", "host_atoms_that_moved_over_0.3_bonds": 0, "Lowdin_charge_e": 0.8, "moment_added_to_the_cell_muB": 0.0, "charge_correction_eV": 0.1, "atoms": ["Na 0.00 0.00 0.00", "C -2.05 0.67 -0.24", "C 1.85 0.65 1.05", "C 0.55 0.67 -2.05", "Si -1.86 -1.31 -0.28", "C -0.72 -1.79 1.26", "Si 1.48 -1.25 1.26", "Si 1.64 1.52 -0.76", "Si -1.39 1.48 1.41", "Si 1.04 -1.23 -1.96", "Si -1.30 1.32 -1.85", "C -0.80 -1.87 -1.82", "C 2.13 -1.81 -0.40", "Si 0.80 1.44 2.39"]}, "in_the_perfect_crystal": {"nearest_atoms": "4 C + 6 Si at 1.99–2.33 Å", "host_atoms_that_moved_over_0.3_bonds": 0, "Lowdin_charge_e": 0.8, "moment_added_to_the_cell_muB": 0.0, "charge_correction_eV": 0.1, "atoms": ["Na 0.00 0.00 0.00", "C -0.94 0.66 -1.62", "C 1.87 0.67 0.00", "C -0.94 0.66 1.62", "C 0.00 -1.99 0.00", "Si 0.95 1.35 -1.64", "Si 0.95 1.35 1.64", "Si -0.95 -1.34 -1.64", "Si -0.95 -1.34 1.64", "Si 1.90 -1.34 0.00", "Si -1.90 1.34 0.00"]}}, "run_times": ["r²SCAN relaxation of the host alone in the dipole's cell, with a search for lower electronic states, in our DFT code (576 atoms): 19 s on one H100.", "a search of a defect's sites and shapes, with the learned potential PET-MAD, 2 runs (576 atoms): 459 to 795 s each on 16 vCPUs (AMD EPYC).", "r²SCAN relaxation of the defect in the dipole's cell, with a search for lower electronic states, in our DFT code, 15 runs (577 atoms): 20 to 50 s each on one H100.", "relaxations with a learned potential, and not DFT, 13 runs (577 atoms): 9 to 28 s each on one shared H100.", "r²SCAN relaxation of the host after the guest has left, in the dipole's cell, with a search for lower electronic states, in our DFT code (576 atoms): 23 s on one H100.", "HSE06 single point of the defect in the dipole's cell, with a search for lower electronic states, in our DFT code, 3 runs (577 atoms): 32 to 40 s each on one H100.", "HSE06 single point of the host alone in the dipole's cell, with a search for lower electronic states, in our DFT code (576 atoms): 29 s on one H100.", "r²SCAN relaxation of carriers that the clean core traps, in the dipole's cell, with a search for lower electronic states, in our DFT code, 2 runs (576 atoms): 20 to 21 s each on one H100.", "HSE06 single point of carriers that the clean core traps, in the dipole's cell, with a search for lower electronic states, in our DFT code (576 atoms): 29 s on one H100.", "dielectric-dependent r²SCAN hybrid single point of the defect in the dipole's cell, with a search for lower electronic states, in our DFT code (577 atoms): 51 s on one H100.", "dielectric-dependent r²SCAN hybrid single point of the host alone in the dipole's cell, with a search for lower electronic states, in our DFT code (576 atoms): 43 s on one H100.", "r²SCAN relaxation of the host alone in the perfect supercell, with a search for lower electronic states, in our DFT code (576 atoms): 245 s on 16 vCPUs (AMD EPYC).", "r²SCAN relaxation of the defect in the perfect supercell, with a search for lower electronic states, in our DFT code, 6 runs (577 atoms): 18 to 35 s each on one H100.", "HSE06 single point of the defect in the perfect supercell, with a search for lower electronic states, in our DFT code (577 atoms): 30 s on one H100.", "HSE06 single point of the host alone in the perfect supercell, with a search for lower electronic states, in our DFT code (576 atoms): 29 s on one H200.", "dielectric-dependent r²SCAN hybrid single point of the defect in the perfect supercell, with a search for lower electronic states, in our DFT code (577 atoms): 40 s on one H100.", "dielectric-dependent r²SCAN hybrid single point of the host alone in the perfect supercell, with a search for lower electronic states, in our DFT code (576 atoms): 36 s on one H200."]}